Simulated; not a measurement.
{"step": "Al(iPr-amd)* → Al* + iPr-amd*", "abbreviations": {"iPr-amd": "N,N'-diisopropylacetamidinate, C8H17N2"}, "face": "NiAl(110)", "about": "Part of a network of reactions for the thermal atomic layer deposition of NiAl on itself. The slab was cut from the crystal at rev-vdW-DF2's lattice (a = 2.881 Å), and is 6.2 Å thick, with its lowest 50% of atoms held and Al and Ni outermost. In rev-vdW-DF2 it had the lowest surface energy of 8 endings of 5 low-index faces that aren't polar, each in its smallest cell, at chemical potentials midway between those of the film's equilibria with its two neighbouring solids. In rev-vdW-DF2's tests of this slab with Cl, CO and an adatom, a finer k-mesh than the energies' moved an energy of adsorption by up to 0.02 eV (1.2%), a wider cell (where the site was the same) by 0.01 eV (1.1%), and more held layers by 0.04 eV (2.9%), where the percentages are of those energies' mean size.", "method": "Plane-wave PAW DFT in our DFT code. rev-vdW-DF2 made the structures and vibrations, from starts that learned potentials proposed, and r²SCAN+rVV10, optB88-vdW and RPBE are single points on those structures. optB88-vdW is close kin to rev-vdW-DF2, so their agreement shows little, and RPBE has no dispersion, so it binds large fragments too weakly. A star marks what is adsorbed. Each fragment is alone in its cell on a clean face, where a film that grows is crowded and rough. Energies are electronic, with no zero-point energy unless they say so. The slab is Al56Ni56, with its lowest 56 atoms held, in a cell of 1.64 nm² by 25 Å, with a dipole correction. Its k-mesh is 2×2 shifted for structures and 3×3 for energies, which are extrapolated from a Gaussian smearing of 0.2 eV. Each energy had a search for lower electronic states. rev-vdW-DF2's also tested for a magnet, and the other methods have spin only where it found one. Wavenumbers are with the slab held still, so by the reduced mass the stretch of a bond to one of its atoms is too low, by up to about half where that atom is much the lighter. Reactants and products are each at their lowest found, and apart, from runs that aren't among those timed here. Atoms count as bonded within 1.22 times the sum of their covalent radii plus 0.1 Å, and hollows of different stacking aren't told apart.", "search": "The learned potential PET-MAD began 32 scans, and refined the lowest, which it also tried at 24 other places. Another learned potential climbed from 32 copies of the lowest tops. DFT tried 3 of the lowest paths, and a lower one may exist. Moves between sites and conformers are taken to be faster than the step. One calculator jumped between all these structures, which is the likely cause of any warning on its trajectory's energy.", "known_errors": ["Against 15 barriers of small molecules on Ru, Rh, Ir and NiAl, derived from measurements (three are those of functionals that match molecular beams, one of them RPBE), the mean absolute error was 0.41 eV (46% of the mean size) in rev-vdW-DF2, 0.50 (55%) in r²SCAN+rVV10, 0.35 (39%) in optB88-vdW and 0.16 (18%) in RPBE. On average rev-vdW-DF2 put the 7 from the gas 0.56 eV (77%) too low, the 5 splittings on the surface 0.29 eV (31%) too low and the 3 recombinations 0.28 eV (22%) too high. In rev-vdW-DF2, 29 differences between them of over 0.2 eV (0.87 on average) were 58% off, and 86% had the right sign. So rev-vdW-DF2 missed our pass mark (0.2 eV and 25%, with differences under 50% off and 85% right in sign). RPBE met it. Trends between faces are barely tested. No measured case had a halogen, a precursor or a large ligand, or was on Mo or a silicide.", "In all 26 whole reactions that were checked against tabulated enthalpies (of metal halides, carbonyls and RuO₄), all four methods put the way from the gaseous precursor to the film too far uphill, by a mean 1.6 to 1.9 eV a molecule (47% to 57% of the mean size). Their spread doesn't show this error, and how it's shared among the steps is unknown.", "A random 162 steps were searched again on PET-MAD alone, about three times as hard and from another seed. In rev-vdW-DF2 its top was over 0.1 eV lower (about 14% of a typical barrier) in 24, and that much higher in 11. Only 10 of the lower ones were converged saddles that lead to the products, and those were at most 0.5 eV lower.", "As a test of the program alone, VASP made r²SCAN+rVV10 single points on the same structures for 1099 steps of smaller fragments without spin. Its barriers differed from our DFT code's by a mean 0.004 eV (0.6% of their mean size), and by at most 0.03."], "outcome": "The top is a saddle that was converged on DFT's forces, with a negative curvature along its mode. DFT relaxations from its two sides gave the structures before and after it. Those could stop at 0.05 eV/Å, so either may be a shelf and no true minimum.", "top_above_the_reactants_eV": {"rev-vdW-DF2": 2.07, "r²SCAN+rVV10": 2.4, "optB88-vdW": 2.07, "RPBE": 3.01, "range": "0.94 eV, 39% of their mean size (0.33 eV without RPBE)"}, "reaction_energy_eV": {"rev-vdW-DF2": 1.29, "r²SCAN+rVV10": 1.51, "optB88-vdW": 1.28, "RPBE": 2.06, "range": "0.78 eV, 51% of their mean size (0.23 eV without RPBE)", "signs": "agree"}, "rates": {"about": "By transition-state theory, at kT/h over the highest in free energy of the top and the two sides, with no tunnelling, diffusion or count of equivalent paths. Where two fragments meet, a constant is per site, and is to be multiplied by both coverages. The adsorbate's atoms vibrate harmonically on a rigid slab, with imaginary modes and those under 50 cm⁻¹ raised to that, which understates the entropy of what is loosely bound.", "°C": [200, 300, 400], "forward": {"rev-vdW-DF2_zero_point_change_to_the_top_eV": -0.04, "rev-vdW-DF2_prefactor_over_the_top_at_300_°C_per_s": "2.8e+11", "log10_rate_constant_per_s": {"rev-vdW-DF2": [-10.2, -6.4, -3.8], "r²SCAN+rVV10": [-13.7, -9.3, -6.2], "optB88-vdW": [-10.1, -6.4, -3.7], "RPBE": [-20.2, -14.7, -10.8], "range": [10.1, 8.3, 7.1], "range_without_RPBE": [3.6, 2.9, 2.5]}}, "backward": {"rev-vdW-DF2_zero_point_change_to_the_top_eV": -0.01, "rev-vdW-DF2_prefactor_over_the_top_at_300_°C_per_s": "3.6e+12", "log10_rate_constant_per_s": {"rev-vdW-DF2": [4.3, 5.8, 6.8], "r²SCAN+rVV10": [3.2, 4.8, 6.0], "optB88-vdW": [4.2, 5.7, 6.7], "RPBE": [2.5, 4.3, 5.5], "range": [1.8, 1.5, 1.3], "range_without_RPBE": [1.1, 1.0, 0.8]}}}, "in_rev-vdW-DF2": {"apart": {"Al(iPr-amd)*": "Al to 2 Al and 2 Ni", "Al*": "Al to 2 Al and 2 Ni", "iPr-amd*": "N to 1 Al (×2)"}, "along_the_path": {"before": {"eV_against_the_top_on_the_structures_mesh": -1.39, "parting_Al1–N18_Å": 1.85, "bonded": "Al to 2 Al and 2 Ni; N to 1 Al"}, "top": {"eV_against_the_top_on_the_structures_mesh": 0.0, "parting_Al1–N18_Å": 3.4, "bonded": "Al to 1 Al and 1 Ni; N to 1 Al; N to 1 Ni"}, "after": {"eV_against_the_top_on_the_structures_mesh": -0.23, "parting_Al1–N18_Å": 4.45, "bonded": "Al to 2 Al and 2 Ni; N to 1 Al; N to 1 Ni"}}, "at_the_top": {"bonds_to_the_slab_Å": {"Al1–Ni(s)": [2.3], "Al1–Al(s)": [2.98], "N7–Al(s)": [1.94], "N18–Ni(s)": [2.04]}, "own_bonds_Å": {"C2–C6": 1.52, "C6–N7": 1.35, "N7–C8": 1.49, "C8–C10": 1.53, "C8–C14": 1.53, "C6–N18": 1.34, "N18–C19": 1.49, "C19–C21": 1.52, "C19–C25": 1.53}, "bader_charge_e": -0.13, "bader_charges_e": {"Al1": 0.67, "C2": 0.02, "C6": 0.97, "N7": -1.36, "C8": 0.31, "C10": 0.02, "C14": 0.01, "N18": -1.08, "C19": 0.34, "C21": 0.01, "C25": 0.01}, "work_function_eV": {"clean": 4.87, "with_it": 3.94}, "d_band_centre_of_the_bonded_atoms_when_clean_eV": -1.54, "largest_move_of_a_slab_atom_Å": 0.44, "wavenumbers_cm-1": "48i 54 58 67 71 83 85 122 151 155 158 174 178 218 235 238 249 252 295 322 338 398 416 439 460 497 501 576 678 781 805 867 874 897 910 926 928 993 1002 1028 1078 1113 1117 1121 1151 1161 1270 1287 1310 1337 1346 1348 1356 1361 1368 1395 1399 1412 1414 1419 1423 1426 1432 1438 1444 1468 1471 2627 2860 2897 2921 2925 2955 2959 2960 2981 2988 2999 3002 3007 3009 3014 3027 3151", "structure_Å": "Al1 0.00 0.00 2.06; C2 1.14 3.11 4.35; H3 1.90 3.82 4.68; H4 1.31 2.15 4.87; H5 0.17 3.48 4.66; C6 1.20 2.91 2.84; N7 0.09 3.15 2.11; C8 -1.17 3.70 2.68; H9 -1.80 3.84 1.76; C10 -1.98 2.73 3.54; H11 -2.97 3.18 3.75; H12 -1.51 2.46 4.49; H13 -2.17 1.79 2.98; C14 -1.06 5.11 3.26; H15 -2.06 5.57 3.27; H16 -0.66 5.16 4.28; H17 -0.41 5.73 2.61; N18 2.32 2.47 2.25; C19 3.48 2.28 3.17; H20 3.09 2.25 4.19; C21 4.19 0.94 3.02; H22 4.90 0.90 2.18; H23 3.49 0.11 2.91; H24 4.80 0.76 3.92; C25 4.45 3.46 3.12; H26 3.93 4.41 3.33; H27 5.26 3.33 3.85; H28 4.91 3.55 2.12; Al(s) 0.15 -2.08 -0.07; Ni(s) 0.10 0.42 -0.20; Al(s) 0.11 2.98 0.17; Ni(s) 2.50 2.21 0.23"}}, "notes": ["Whatever has over nine atoms other than H is in a wider cell than the rest. Each energy is taken against its own cell's clean slab."], "run_times": ["a search for a fragment's poses with the learned potential PET-MAD (140 atoms): 2,045 s on 16 vCPUs (Intel Xeon).", "a search for a step's saddles with the learned potential PET-MAD (140 atoms): 3,774 s on 16 vCPUs (AMD EPYC).", "rev-vdW-DF2 search for a saddle and its ends in our DFT code, with the learned potential PET-MAD choosing the steps, 2 runs (140 atoms): 274 to 5,773 s each on 16 vCPUs (AMD EPYC, Intel Xeon).", "rev-vdW-DF2 relaxation of a slab in our DFT code (112 atoms): 39 s on 16 vCPUs (AMD EPYC).", "rev-vdW-DF2 single point on a slab in our DFT code, with a search for lower electronic states, 3 runs (112 to 140 atoms): 30 to 505 s each on 16 vCPUs (AMD EPYC, Intel Xeon).", "r²SCAN+rVV10 single point on a slab in our DFT code, with a search for lower electronic states, 2 runs (112 to 140 atoms): 181 to 377 s each on 16 vCPUs (AMD EPYC, Intel Xeon).", "optB88-vdW single point on a slab in our DFT code, with a search for lower electronic states, 2 runs (112 to 140 atoms): 49 to 149 s each on 16 vCPUs (AMD EPYC, Intel Xeon).", "RPBE single point on a slab in our DFT code, with a search for lower electronic states, 2 runs (112 to 140 atoms): 39 to 208 s each on 16 vCPUs (AMD EPYC, Intel Xeon).", "searches for saddles and their ends with a learned potential, and not DFT (140 atoms): 36 s on one shared H100.", "rev-vdW-DF2 force constants of an adsorbate by finite differences in our DFT code, 5 runs (140 atoms): 1,022 to 2,828 s each on 16 vCPUs (AMD EPYC, Intel Xeon)."]}